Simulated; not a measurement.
{"formula": "TiMoAl2", "space_group": "P4/mmm", "property": "optical response and colour of a metal", "method": {"name": "r²SCAN", "program": "dft", "known_error": "In our tests on 21 metals, its reflectance near 633 nm missed the measured one by 4 percentage points in the median, but by 19 to 28 in copper, TiN and AuAl₂, and in an earlier test by 38 in VN."}, "notes": ["The spectrum is that of independent particles, without local fields or spin–orbit coupling. The free electrons' damping isn't calculated, but taken as 0.1 eV. The transitions between bands are smeared by 0.1 eV, and their lifetimes, which would smooth peaks and dips, are left out.", "A reflectance is a flat surface's at normal incidence, and the colour is that of its mirror reflection in daylight. They and ε are means over polarisations. The film is free-standing and has that mean ε, and the sunlight is AM1.5G. The sphere is far smaller than the wavelength, and a value for a range is a mean over photon energy. The dip is the lowest clear local minimum from 390 to 750 nm, and its place is only rough.", "The lowest plasmon is taken as the first energy at which ε₁ rises through zero with an ε₂ under 2, or under 5 if that zero is sharp. The strongest peak of energy loss can lie far higher. Over 8 eV ε₁ often grazes zero, so the plasmon can be many eV wide, and another zero could have counted. Its energy hasn't been tested against measurement."], "structure": {"cell": {"a": 3.835, "c": 4.184}, "sites": [["Ti", "1a", 0, 0, 0], ["Mo", "1c", 0.5, 0.5, 0], ["Al", "2e", 0, 0.5, 0.5]], "relaxed_in": "r²SCAN", "starting_structure": "a calculated one from the Alexandria database"}, "values": {"unscreened_plasma_energy_of_free_electrons_eV": 4.88, "least_unscreened_plasma_energy_over_polarisations_eV": 4.49, "polarisation_of_plasmon_and_onset": "along c", "lowest_plasmon_eV": 17.35, "interband_onset_eV": null, "reflectance_percent": {"450 nm": 49, "550 nm": 58, "633 nm": 59, "650 nm": 59}, "permittivity_at_633_nm": {"ε1": -3.0, "ε2": 24}, "dip_in_reflectance": {"wavelength_nm": 460, "reflectance_percent": 48}, "interband_ε2": {"0.5 eV": 86, "0.75 eV": 40, "1 eV": 34, "1.25 eV": 29, "1.5 eV": 22, "2 eV": 23, "3 eV": 15, "5 eV": 7.5}, "plasmonic_quality_−ε1/ε2_at_633_nm": 0.12, "colour_CIELAB": {"L*": 80, "a*": -1, "b*": 8, "C*": 8}, "sunlight_absorbed_by_an_opaque_piece_percent": 38, "daylight_through_a_10_nm_film_percent": 22, "width_of_hyperbolic_range_eV": 0.0, "absorption_of_a_small_sphere_in_water_um2_per_um3": {"400 to 700 nm": 15, "700 to 1350 nm": 5.1}, "mean_interband_ε2_from_800_to_2500_nm": 37}, "ground_state": {"method": "r²SCAN", "program": "dft", "energy_above_hull_meV_per_atom": 49, "magnetic_order": "none"}, "notes_on_the_results": {"notes": ["The free electrons' plasma energy is 4.88 eV (4.5 across c and 5.6 along c). The plasmon is given for light polarised along c, where the crystal conducts best. That polarisation's ε₁ first rises through zero at 1.49 eV, but with an ε₂ of 16 that is too damped to count as a plasmon. The lowest zero that is sharp, or has little loss, is the plasmon at 17.35 eV.", "Up to 8 eV, the mean ε₂ of the transitions between bands has a local peak of 11 at 6.3 eV. For light polarised along c, the ε₂ of the transitions between bands is already over 1 at 0.3 eV, the lowest energy that is looked at, so no onset is given. A clear window, in which it stays under 1 just above the plasmon, is looked for only where the plasmon lies under 5 eV.", "The absorption of a small sphere of it in water has no strong, clear peak between 0.5 and 5 eV, but rises to 65 μm² per μm³ by 5 eV. The sphere's plasmon needs ε₁ near −3.5 and a small ε₂.", "From 2.65 eV to 3.24 eV, ε₁ is negative for one polarisation and positive for another, and that is the widest of several such stretches. But to count as hyperbolic it has to be larger in size than ε₂ in both, and no such range is 0.05 eV wide. Within that stretch it comes nearest at 2.79 eV, where ε is 1.8 + 15i across c and −2.1 + 18i along c."]}, "run_times": {"this_property": ["r²SCAN single point with independent-particle optics (4 atoms, 896 k-points, 448-point k-mesh for the optics, 48 bands, k·p interpolation between the k-points): 26 s on 4 vCPUs (AMD EPYC)."]}}